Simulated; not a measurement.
{"formula": "In2SeS2", "space_group": "I4_1md", "property": "Seebeck coefficient against doping and temperature", "of": {"carriers": "holes"}, "method": {"name": "Boltzmann equation at a constant relaxation time, on r²SCAN's bands with spin–orbit coupling and without rVV10", "program": "The DFT code and BoltzTraP2 26.3.1"}, "notes": ["BoltzTraP2 interpolated the bands from 61 k-points that symmetry leaves distinct, and misses further points near the edges by about 1 meV.", "Each mass is that of one parabolic band with as many holes and the same conductivity or Seebeck coefficient.", "The values without an axis are for grains of all orientations side by side.", "While one sign of carrier conducts, the coefficient depends on how the relaxation time changes with energy, and not on its length. The second set of values has scattering in proportion to the density of states, which in doped crystals missed measurements by more, nearly always falling short, and sometimes had the wrong sign.", "Doping only moves the Fermi level in the static crystal's bands, which is crude at 10²¹ per cm³. Phonon drag and polarons are left out, and whether the crystal can be so doped or so heated isn't calculated.", "The remaining notes are on the crystal's structure and ground state.", "The gap in r²SCAN+rVV10 is typically 20 to 30% too narrow, by our tests."], "caution": "Some of these results are doubtful; see the notes after them.", "structure": {"cell": {"a": 7.324, "c": 11.245}, "sites": [["In", "8b", 0, 0.234, 0], ["Se", "4a", 0, 0, 0.6066], ["S", "8b", 0, 0.2499, 0.2194]], "relaxed_in": "r²SCAN+rVV10", "starting_structure": "a calculated one, made by putting other elements into a structure from the Materials Project or the Crystallography Open Database and relaxing it with the learned potential PET-OMat"}, "values": {"net_doping_per_cm3": [1e+18, 1e+19, 1e+20, 1e+21], "seebeck_coefficient_microvolt_per_K": {"300 K": [633, 437, 263, 130], "600 K": [764, 566, 369, 182], "900 K": [803, 605, 407, 211]}, "seebeck_coefficient_with_scattering_by_density_of_states_microvolt_per_K": {"300 K": [482, 286, 106, 12], "600 K": [642, 444, 251, 96], "900 K": [727, 529, 333, 159]}, "seebeck_coefficient_by_axis_microvolt_per_K": {"a": {"300 K": [621, 426, 255, 135], "600 K": [769, 571, 375, 192], "900 K": [811, 613, 415, 220]}, "c": {"300 K": [666, 470, 284, 118], "600 K": [749, 550, 352, 156], "900 K": [779, 581, 382, 183]}}, "conductivity_over_relaxation_time_1e18_per_ohm_m_s": {"300 K": [0.0085, 0.084, 0.74, 5.1], "600 K": [0.0044, 0.044, 0.43, 3.7], "900 K": [0.0033, 0.033, 0.32, 3.0]}, "conductivity_over_relaxation_time_by_axis_1e18_per_ohm_m_s": {"a": {"300 K": [0.0095, 0.093, 0.8, 5.3], "600 K": [0.0049, 0.048, 0.47, 4.1], "900 K": [0.0037, 0.037, 0.37, 3.4]}, "c": {"300 K": [0.0064, 0.064, 0.61, 4.7], "600 K": [0.0035, 0.035, 0.34, 2.9], "900 K": [0.0024, 0.024, 0.23, 2.0]}}, "fermi_level_below_the_valence_band_top_eV": {"300 K": [-0.12, -0.06, 0.01, 0.08], "600 K": [-0.33, -0.21, -0.09, 0.04], "900 K": [-0.56, -0.38, -0.2, -0.01]}, "conductivity_mass_in_electron_masses": {"300 K": [3.3, 3.4, 3.8, 5.5], "600 K": [6.4, 6.4, 6.5, 7.6], "900 K": [8.6, 8.6, 8.7, 9.5]}, "seebeck_mass_in_electron_masses": {"300 K": [2.9, 3.0, 3.5, 5.0], "600 K": [4.1, 4.1, 4.1, 4.1], "900 K": [3.7, 3.7, 3.7, 3.5]}, "highest_power_factor_over_relaxation_time_1e10_W_per_m_K2_s": {"300 K": 8.8, "600 K": 12, "900 K": 13}, "doping_at_that_power_factor_per_cm3": {"300 K": 7e+20, "600 K": 1e+21, "900 K": 1e+21}, "seebeck_coefficient_at_that_power_factor_microvolt_per_K": {"300 K": 148, "600 K": 182, "900 K": 211}, "gap_of_these_bands_eV": 2.11}, "ground_state": {"method": "r²SCAN+rVV10", "program": "dft", "energy_above_hull_meV_per_atom": 70, "magnetic_order": "none"}, "notes_on_the_results": {"notes": ["The bands have a gap of 2.11 eV, against a gap of 2.16 eV without spin–orbit coupling.", "Within 0.3 eV of their top, the valence bands have maxima at Γ (one valley), at Γ (one valley, 0.09 eV lower) and at a point near k = (0.5, 0.5, 0.22) (4 valleys, with one spin, 0.21 eV lower). Here k is in the reciprocal axes of the conventional cell. Valleys with a barrier of under 15 meV between them count as one. Where the coupling parts the spins, a valley that is named for a point may lie beside it.", "The highest power factor is sought among the dopings of 10¹⁷ to 10²¹ per cm³ that give the coefficient the carriers' own sign, and leave the Fermi level within 0.5 eV of the gap. At 600 and 900 K it is still rising at one of those limits."], "on_the_method": {"known_error": "In our only tests with gaps over 1 eV in r²SCAN, on three oxides and TiCoSb, whose gaps reach 2.2 eV, it fell short of all 14 measured coefficients, typically by a third."}}, "run_times": {"this_property": ["r²SCAN single point, 2 runs (10 atoms): 10 s (32 k-points) and 17 s (5×5×5 k-mesh) on 4 vCPUs (AMD EPYC).", "r²SCAN single point with band energies, 2 runs (10 atoms, 32 k-points): 10 s (bands at 3 k-points) and 19 s (bands at 42 k-points) on 4 vCPUs (AMD EPYC).", "r²SCAN+SOC single point with band energies, 3 runs (10 atoms, 32 k-points): from 17 s (bands at 18 k-points) to 31 s (bands at 48 k-points) on 16 vCPUs (AMD EPYC), summing to 67 s.", "BoltzTraP2, band interpolation and Boltzmann transport (10 atoms, 18 bands, 61 irreducible k-points): 5 s on 4 vCPUs (Intel Xeon).", "BoltzTraP2, band interpolation and search for valleys (10 atoms, 18 bands, 61 irreducible k-points): 2 s on 4 vCPUs (Intel Xeon).", "Together these used 22 vCPU-minutes."]}}